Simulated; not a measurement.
{"material": "amorphous SiO₂/largely crystalline HfO₂ with an oxide layer of 75% Ge and 25% Th", "family": "dipole layers between amorphous silica and largely crystalline hafnia", "design": {"dopant": "Ge", "codopant": "Th", "share": 25}, "added_cations_1e14_per_cm2": {"Ge": 5.44, "Th": 1.81}, "method": "Learned potentials made this structure. NEP89 quenched the two films, and PET-MAD relaxed them, and then, with every mass set to 25 u, melted the middle of the stack at 5000 K, held it at 3200 K for 4.5 ps, cooled it to 1400 K in 9 ps and then to 100 K, and relaxed it. r²SCAN at 500 eV (PAW, Γ point, dipole correction) then relaxed it for up to 12 steps, towards 0.12 eV/Å. Atoms tagged 0 stayed where the potentials put them, and those tagged 2 moved as one body. The undoped stacks' and crystalline oxides' values were calculated beforehand in the DFT code, with the same PAW files. A threshold shift is the vacuum step of a blank, which is the same stack with a layer of HfO₂, less this stack's.", "check_against_measurements": "This method missed its check: for six elements, differences between mean shifts were 0.32 V off, where 0.25 was allowed and predicting no change gives 0.44. That supports a large change's direction, and not its size. The other quantities are unchecked. No measured shift was compared for Ge. No measured shift was compared for Th.", "limits": "There is no silicon channel, gate metal or fixed charge, and the layer was put at the interface by hand. The potentials have no explicit long-range electrostatics. PET-MAD's energies favour large dipoles more than r²SCAN's do, so it probably exaggerates differences between layers. The slab's free faces can set its gap. The melt's height is fixed by an assumed volume for each oxide, which the added thickness mostly repeats.", "note": "This is one small glass. Its step scatters from glass to glass by 0.6 to 1.2 V, depending on the layer, so only the mean of many is a prediction. A state's shares are as the DFT code divides it among the atoms, and another division would give other shares.", "zero_of_the_shifts": "The blank only adds HfO₂ to HfO₂, which should shift nothing, yet its vacuum step lies 0.26 ± 0.05 V from that of the stack with no layer, for an unknown cause. So the zero of these shifts is unsure by about that much, and those from the blank were mostly more negative than the measured ones. This layer's mean shift is negative from the blank and positive from the stack with no layer, so the calculation doesn't show which way it moves a threshold.", "threshold_shift_of_all_cells_V": {"mean": -0.106, "standard_error": 0.07, "cells": 124, "mean_from_the_stack_with_no_layer": 0.166}, "r2SCAN": {"vacuum_step_hafnia_less_silica_eV": -1.074, "slab_gap_eV": 3.946, "highest_filled_state_shares": {"O": 0.95, "Si": 0.0, "Hf": 0.05, "Ge": 0.0, "Th": 0.0}, "lowest_empty_state_shares": {"O": 0.42, "Si": 0.01, "Hf": 0.54, "Ge": 0.03, "Th": 0.01}, "threshold_shift_V": -0.445, "largest_force_left_eV_per_angstrom": 0.116, "dopants": {"Ge": {"effective_coordination_number": 3.95, "oxygen_bond_angstrom": 1.752, "share_of_its_oxygens_on_Si": 0.46, "share_of_its_oxygens_on_Hf": 0.38}, "Th": {"effective_coordination_number": 4.26, "oxygen_bond_angstrom": 2.249, "share_of_its_oxygens_on_Si": 0.33, "share_of_its_oxygens_on_Hf": 0.22}}, "Si_O_Si_bridges": 40, "oxygens_on_one_Si": 16, "O_O_bonds": 0}, "structure_from_the_learned_potentials": {"cell_angstrom": [10.5, 10.5, 30.0], "elements": "O Si O Si O O O Si O O Si Si O O Si Si O Si O Si O O O O O O Si O O Si Si O Si O O O O O O O O O Si O Si Si Si Si O O O O O O O O Si Si O O O O Si Si O O Si O O O O Si O O Hf O Hf O O O O O O O Hf Hf O Hf O O O O O O O O O O O Hf O Hf O O O Hf Hf O Hf O Hf O O O O Hf O O O O O Hf Hf Hf O Hf O Hf O O O O O Hf Hf O Hf Hf Hf O Hf O Hf O Ge Ge Ge O O O O O Th O O O O O Ge Ge O Ge O O Th O O O", "tags": "100110101110011100010110001110011100100000011001011110001000101100111110121121111111111222122111222222212111222122212121222111112221211222211122111111111111111111111111", "positions_angstrom": [[4.691, 3.994, 10.968], [8.084, 5.656, 6.897], [2.458, 1.23, 8.094], [2.013, 2.237, 17.395], [4.038, 6.319, 10.257], [4.621, 7.228, 5.802], [2.342, 3.033, 10.209], [8.967, 0.831, 7.482], [5.663, 8.449, 13.682], [5.903, 8.387, 10.953], [3.207, 3.629, 11.432], [7.81, 8.662, 7.099], [7.625, 8.585, 8.732], [7.133, 4.382, 11.051], [2.974, 6.514, 11.491], [6.681, 9.289, 9.869], [8.011, 5.58, 8.526], [2.859, 3.557, 6.064], [8.404, 7.239, 6.57], [5.829, 4.662, 11.911], [5.014, 1.647, 7.54], [8.476, 6.777, 10.922], [0.755, 2.005, 16.303], [6.356, 9.006, 6.467], [0.539, 3.223, 8.262], [4.599, 8.04, 8.266], [7.1, 1.324, 11.248], [9.554, 4.419, 10.518], [3.698, 7.611, 12.407], [5.016, 5.669, 6.216], [3.93, 6.607, 8.692], [7.583, 10.371, 10.725], [1.204, 7.409, 9.447], [2.649, 5.023, 12.068], [9.648, 1.973, 6.533], [4.716, 5.544, 7.794], [0.662, 0.642, 11.131], [10.43, 6.488, 9.25], [6.643, 5.344, 6.132], [5.637, 10.237, 9.056], [2.336, 6.854, 8.45], [2.965, 3.714, 7.676], [6.07, 1.26, 8.687], [8.413, 2.214, 11.656], [5.311, 7.71, 12.301], [10.417, 3.417, 6.743], [4.815, 8.59, 6.736], [9.292, 7.685, 12.011], [9.85, 0.458, 8.776], [9.823, 8.974, 11.174], [7.351, 9.809, 15.251], [3.354, 2.444, 12.598], [1.639, 7.169, 10.975], [3.967, 4.629, 5.469], [7.546, 1.38, 8.04], [0.984, 8.976, 9.341], [8.894, 10.403, 15.272], [3.644, 0.997, 6.951], [3.87, 9.921, 6.521], [9.304, 4.615, 6.512], [4.383, 9.62, 16.161], [1.226, 3.705, 5.761], [9.066, 5.805, 9.757], [8.528, 3.847, 11.634], [8.76, 9.914, 6.694], [3.258, 1.998, 5.705], [0.016, 10.077, 10.089], [6.033, 1.095, 12.44], [6.221, 2.05, 10.074], [8.699, 4.465, 13.127], [2.112, 7.928, 14.938], [2.073, 2.758, 8.628], [6.572, 10.227, 18.61], [3.204, 9.092, 22.709], [8.404, 5.909, 16.891], [8.74, 7.806, 20.669], [1.452, 7.978, 22.994], [1.282, 7.674, 20.697], [1.637, 10.339, 20.73], [3.385, 7.77, 19.049], [8.315, 2.566, 20.884], [0.684, 3.746, 13.622], [5.111, 10.372, 20.844], [4.877, 5.247, 20.111], [3.304, 6.352, 20.455], [5.038, 9.012, 19.444], [9.926, 5.13, 18.666], [10.203, 0.065, 24.097], [8.451, 4.163, 24.523], [4.95, 4.162, 24.53], [5.174, 1.716, 14.901], [8.454, 1.357, 24.472], [1.454, 9.417, 24.521], [4.997, 7.641, 20.971], [8.657, 0.848, 16.614], [1.611, 5.224, 20.023], [10.202, 9.092, 22.708], [8.451, 9.414, 24.523], [4.952, 6.605, 24.473], [3.204, 5.312, 24.099], [10.199, 1.315, 22.512], [3.204, 0.062, 24.1], [1.449, 6.606, 24.466], [8.44, 0.079, 20.415], [1.448, 1.358, 24.47], [10.454, 1.02, 20.307], [10.113, 6.338, 20.495], [6.684, 7.795, 19.059], [6.702, 0.063, 24.099], [3.205, 3.843, 22.708], [8.45, 2.727, 22.997], [10.329, 9.776, 18.982], [6.698, 3.844, 22.71], [3.204, 1.316, 22.517], [4.953, 9.413, 24.526], [0.546, 7.722, 16.105], [6.697, 6.566, 22.517], [7.213, 5.317, 18.399], [6.7, 9.094, 22.707], [1.454, 2.408, 20.962], [10.202, 6.565, 22.513], [8.451, 7.978, 22.997], [6.701, 5.312, 24.101], [1.806, 9.16, 19.068], [4.861, 2.389, 20.838], [8.394, 9.064, 19.063], [9.185, 7.577, 17.656], [3.169, 1.271, 20.435], [1.455, 4.164, 24.523], [3.203, 6.566, 22.516], [4.956, 1.356, 24.475], [2.216, 0.208, 14.424], [8.454, 6.604, 24.467], [8.239, 3.668, 19.177], [6.588, 6.222, 20.3], [10.203, 3.841, 22.708], [4.952, 7.976, 22.998], [1.454, 2.727, 22.996], [10.203, 5.312, 24.096], [8.37, 5.2, 20.677], [6.648, 1.209, 20.394], [8.278, 8.228, 13.139], [4.951, 2.725, 23.0], [6.701, 1.318, 22.515], [7.176, 8.22, 14.485], [1.171, 5.119, 18.314], [2.767, 9.458, 15.542], [9.842, 9.132, 15.427], [3.562, 10.33, 18.88], [1.673, 1.458, 18.758], [1.664, 9.329, 17.002], [6.738, 2.396, 18.714], [5.481, 0.936, 16.829], [1.379, 6.692, 17.653], [9.733, 2.268, 18.732], [8.701, 3.72, 16.822], [2.013, 3.881, 17.517], [7.301, 6.859, 15.549], [5.034, 2.228, 13.307], [10.196, 5.182, 13.744], [10.354, 6.688, 12.808], [9.639, 2.25, 16.963], [9.45, 0.86, 14.111], [5.75, 3.817, 13.295], [0.885, 1.465, 13.233], [10.071, 5.904, 15.41], [5.83, 6.187, 12.363], [3.491, 1.882, 16.948]]}, "structure_after_r2SCAN": {"cell_angstrom": [10.5, 10.5, 30.0], "elements": "O Si O Si O O O Si O O Si Si O O Si Si O Si O Si O O O O O O Si O O Si Si O Si O O O O O O O O O Si O Si Si Si Si O O O O O O O O Si Si O O O O Si Si O O Si O O O O Si O O Hf O Hf O O O O O O O Hf Hf O Hf O O O O O O O O O O O Hf O Hf O O O Hf Hf O Hf O Hf O O O O Hf O O O O O Hf Hf Hf O Hf O Hf O O O O O Hf Hf O Hf Hf Hf O Hf O Hf O Ge Ge Ge O O O O O Th O O O O O Ge Ge O Ge O O Th O O O", "tags": "100110101110011100010110001110011100100000011001011110001000101100111110121121111111111222122111222222212111222122212121222111112221211222211122111111111111111111111111", "positions_angstrom": [[4.678, 3.989, 10.939], [8.084, 5.656, 6.897], [2.458, 1.23, 8.094], [2.004, 2.207, 17.307], [4.031, 6.312, 10.252], [4.621, 7.228, 5.802], [2.335, 3.034, 10.209], [8.967, 0.831, 7.482], [5.642, 8.433, 13.665], [5.898, 8.379, 10.935], [3.203, 3.632, 11.43], [7.81, 8.662, 7.099], [7.625, 8.585, 8.732], [7.124, 4.403, 10.997], [2.966, 6.514, 11.484], [6.68, 9.289, 9.867], [8.011, 5.58, 8.526], [2.859, 3.557, 6.064], [8.404, 7.239, 6.57], [5.824, 4.664, 11.869], [5.014, 1.647, 7.54], [8.47, 6.775, 10.909], [0.744, 1.943, 16.213], [6.356, 9.006, 6.467], [0.539, 3.223, 8.262], [4.599, 8.04, 8.266], [7.081, 1.313, 11.246], [9.548, 4.41, 10.506], [3.684, 7.629, 12.378], [5.016, 5.669, 6.216], [3.93, 6.607, 8.692], [7.582, 10.368, 10.721], [1.202, 7.409, 9.445], [2.659, 5.028, 12.073], [9.648, 1.973, 6.533], [4.716, 5.544, 7.794], [0.663, 0.64, 11.123], [10.43, 6.488, 9.25], [6.643, 5.344, 6.132], [5.637, 10.237, 9.056], [2.336, 6.854, 8.45], [2.965, 3.714, 7.676], [6.07, 1.26, 8.687], [8.376, 2.22, 11.653], [5.297, 7.706, 12.28], [10.417, 3.417, 6.743], [4.815, 8.59, 6.736], [9.283, 7.683, 11.996], [9.85, 0.458, 8.776], [9.813, 8.972, 11.158], [7.335, 9.78, 15.211], [3.357, 2.455, 12.601], [1.625, 7.156, 10.971], [3.967, 4.629, 5.469], [7.546, 1.38, 8.04], [0.984, 8.976, 9.341], [8.88, 10.362, 15.218], [3.644, 0.997, 6.951], [3.87, 9.921, 6.521], [9.304, 4.615, 6.512], [4.367, 9.57, 16.116], [1.226, 3.705, 5.761], [9.067, 5.802, 9.754], [8.5, 3.847, 11.606], [8.76, 9.914, 6.694], [3.258, 1.998, 5.705], [0.015, 10.077, 10.085], [6.0, 1.065, 12.419], [6.212, 2.05, 10.072], [8.667, 4.472, 13.094], [2.106, 7.872, 14.875], [2.073, 2.758, 8.628], [6.544, 10.136, 18.551], [3.171, 8.965, 22.636], [8.366, 5.836, 16.838], [8.718, 7.698, 20.592], [1.419, 7.851, 22.921], [1.262, 7.555, 20.653], [1.61, 10.239, 20.624], [3.367, 7.657, 18.978], [8.255, 2.466, 20.806], [0.666, 3.732, 13.548], [5.093, 10.245, 20.782], [4.858, 5.143, 20.035], [3.286, 6.239, 20.384], [5.008, 8.911, 19.371], [9.886, 5.054, 18.566], [10.17, -0.062, 24.024], [8.418, 4.036, 24.45], [4.917, 4.035, 24.458], [5.232, 1.755, 14.891], [8.421, 1.23, 24.399], [1.422, 9.29, 24.448], [4.967, 7.527, 20.894], [8.669, 0.775, 16.577], [1.589, 5.124, 19.916], [10.169, 8.965, 22.635], [8.418, 9.287, 24.45], [4.919, 6.478, 24.4], [3.171, 5.185, 24.026], [10.166, 1.188, 22.44], [3.171, -0.066, 24.027], [1.416, 6.479, 24.393], [8.422, -0.021, 20.346], [1.415, 1.231, 24.397], [10.433, 0.914, 20.228], [10.083, 6.231, 20.426], [6.662, 7.703, 18.997], [6.67, -0.064, 24.026], [3.172, 3.716, 22.635], [8.418, 2.6, 22.924], [10.309, 9.684, 18.907], [6.665, 3.716, 22.637], [3.171, 1.188, 22.444], [4.92, 9.286, 24.454], [0.521, 7.669, 16.016], [6.664, 6.439, 22.444], [7.179, 5.226, 18.334], [6.667, 8.967, 22.634], [1.415, 2.3, 20.895], [10.169, 6.438, 22.44], [8.418, 7.851, 22.924], [6.668, 5.184, 24.028], [1.782, 9.036, 18.985], [4.832, 2.269, 20.754], [8.373, 8.972, 18.994], [9.14, 7.511, 17.585], [3.132, 1.173, 20.35], [1.422, 4.037, 24.45], [3.171, 6.439, 22.443], [4.923, 1.229, 24.402], [2.234, 0.159, 14.378], [8.421, 6.476, 24.394], [8.194, 3.568, 19.103], [6.562, 6.124, 20.228], [10.17, 3.714, 22.635], [4.919, 7.848, 22.925], [1.421, 2.6, 22.923], [10.17, 5.185, 24.023], [8.35, 5.095, 20.606], [6.622, 1.094, 20.322], [8.249, 8.229, 13.101], [4.918, 2.598, 22.927], [6.668, 1.19, 22.442], [7.157, 8.188, 14.454], [1.129, 5.077, 18.212], [2.76, 9.403, 15.49], [9.816, 9.076, 15.354], [3.527, 10.235, 18.81], [1.665, 1.44, 18.673], [1.642, 9.279, 16.93], [6.703, 2.29, 18.632], [5.472, 0.886, 16.81], [1.305, 6.695, 17.632], [9.71, 2.196, 18.664], [8.671, 3.643, 16.738], [1.957, 3.859, 17.368], [7.275, 6.815, 15.496], [5.043, 2.228, 13.293], [10.179, 5.158, 13.699], [10.338, 6.693, 12.81], [9.635, 2.194, 16.896], [9.445, 0.827, 14.07], [5.786, 3.8, 13.239], [0.9, 1.456, 13.233], [10.065, 5.842, 15.372], [5.807, 6.18, 12.342], [3.485, 1.86, 16.875]]}, "run_times": ["melt and quench of 2 cells with the learned potential PET-MAD, 64 runs (168 atoms): 2,076 to 5,942 s each on 4 vCPUs (AMD EPYC, Intel Xeon).", "r²SCAN relaxation, 127 runs (168 atoms): 163 to 1,431 s each on 16 vCPUs (AMD EPYC, Intel Xeon).", "HSE06 single point, 4 runs (168 atoms): 518 to 877 s each on 16 vCPUs (AMD EPYC, Intel Xeon)."]}